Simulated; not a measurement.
{"formula": "C15H14N2O6", "space_group": "P-1", "property": "spin–orbit splittings at the band edges", "method": {"name": "r²SCAN with spin–orbit coupling", "program": "dft", "known_error": "In our tests on 11 semiconductors with no atom heavier than tellurium, r²SCAN's split-off energies were typically 5% under the measured ones (in Carrier and Wei, arXiv:cond-mat/0403409), while its gaps are usually too narrow, and its spin splittings have had only one test against measurement (Sakano et al., arXiv:1205.3005)."}, "notes": ["The bands, and so the gap, were made self-consistent with spin–orbit coupling, with no atom moved.", "The crystal has an inversion, which with time reversal keeps every level twofold, so no band's spins are split.", "Coordinates of k are in the reciprocal axes of the conventional cell.", "The remaining notes are on the crystal's structure and ground state.", "In a crystal of molecules, the gap in r²SCAN+rVV10 was typically 35 to 45% narrower than by G₀W₀ in our tests."], "values": {"r²SCAN_gap_without_the_coupling_eV": 2.13, "r²SCAN_gap_with_the_coupling_eV": 2.13, "valence_top_at": "near k = (0, 0.5, 0.08)", "conduction_bottom_at": "zone-boundary point k = (0, 0.5, 0.5)", "valence_spin_splitting_meV": 0, "valence_spin_splitting_coefficient_α_eV_Å": 0, "conduction_spin_splitting_meV": 0, "conduction_spin_splitting_coefficient_α_eV_Å": 0}, "structure": {"cell": {"a": 7.126, "b": 8.954, "c": 10.992, "alpha": 73.4, "beta": 80, "gamma": 74.29}, "sites": [["C", "2i", 0.0131, 0.2152, 0.3863], ["C", "2i", 0.0684, 0.7107, 0.5159], ["C", "2i", 0.0751, 0.881, 0.653], ["C", "2i", 0.2317, 0.8391, 0.0357], ["C", "2i", 0.2491, 0.7352, 0.4526], ["C", "2i", 0.2481, 0.6178, 0.2756], ["C", "2i", 0.2545, 0.9041, 0.5889], ["C", "2i", 0.2617, 0.4069, 0.8864], ["C", "2i", 0.3407, 0.8332, 0.4893], ["C", "2i", 0.3973, 0.2386, 0.9234], ["C", "2i", 0.4002, 0.5677, 0.1718], ["C", "2i", 0.4019, 0.471, 0.774], ["C", "2i", 0.4204, 0.7145, 0.0542], ["C", "2i", 0.4275, 0.187, 0.7976], ["C", "2i", 0.4529, 0.3444, 0.6955], ["H", "2i", -0.0071, 0.6367, 0.4904], ["H", "2i", 0.0042, 0.9374, 0.7292], ["H", "2i", 0.0053, 0.9071, 0.9453], ["H", "2i", 0.1221, 0.4074, 0.8582], ["H", "2i", 0.1527, 0.219, 0.7658], ["H", "2i", 0.2318, 0.4717, 0.9608], ["H", "2i", 0.3262, 0.9782, 0.6184], ["H", "2i", 0.345, 0.1528, 1.0052], ["H", "2i", 0.3571, 0.5942, 0.7187], ["H", "2i", 0.3655, 0.4717, 0.1443], ["H", "2i", 0.3626, 0.3722, 0.6176], ["H", "2i", 0.4431, 0.9104, 0.2073], ["H", "2i", 0.4576, 0.6696, 0.9686], ["H", "2i", 0.4811, 0.8522, 0.4408], ["O", "2i", 0.0723, 0.6241, 0.2845], ["O", "2i", 0.1264, 0.8164, 0.959], ["O", "2i", 0.1789, 0.9482, 0.0905], ["O", "2i", 0.2583, 0.2082, 0.2191], ["O", "2i", 0.2682, 0.1312, 0.7806], ["O", "2i", 0.3036, 0.2856, 0.379], ["N", "2i", 0.2045, 0.2383, 0.3236], ["N", "2i", 0.3411, 0.661, 0.3546]], "relaxed_in": "r²SCAN+rVV10", "starting_structure": "a measured one from the Crystallography Open Database"}, "ground_state": {"method": "r²SCAN+rVV10", "program": "dft", "energy_above_hull_meV_per_atom": 288, "magnetic_order": "none"}, "notes_on_the_results": {"notes": ["Without the coupling, neither edge is a threefold level that lies clear of the other bands, so no split-off energy is given."]}, "run_times": {"this_property": ["r²SCAN single point, 2 runs (74 atoms): 12 s (18 k-points) and 34 s (72 k-points) on 16 vCPUs (Intel Xeon).", "r²SCAN single point with band energies, 3 runs (74 atoms, 18 k-points): from 15 s (bands at 30 k-points) to 37 s (bands at 45 k-points) on 16 vCPUs (Intel Xeon), summing to 87 s.", "r²SCAN+SOC single point with band energies (74 atoms, 18 k-points, with a search for the band edges over many further k-points): 53 s on 16 vCPUs (Intel Xeon).", "Together these used 50 vCPU-minutes."]}}